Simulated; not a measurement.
{"formula": "Ca2Ir3O8", "space_group": "R-3m", "property": "Bader charges", "method": {"name": "r²SCAN, with Bader's analysis of the density", "program": "our DFT code", "known_error": "In our tests on over 100 crystals, our DFT code's and VASP's mean charges of an element differed by 0.01 e in the median, and by about 0.3 e at most, in perchlorates, where our DFT code's match a calculation with all the electrons."}, "notes": ["Sites are numbered by element in the order of the structure's list, and are given only where an element's atoms differ by 0.05 e or more.", "A Bader charge is not an oxidation state: in a salt it's usually smaller, and in an alloy it also counts how the atoms share the space.", "Our own script averages the atoms' charges, and gives any maximum of the density on a bond between two like atoms of a non-metal or metalloid to those atoms.", "Electrons between the atoms, as in an electride, count as an atom's unless the density has a maximum there.", "The values leave out spin–orbit coupling.", "The remaining notes are on the crystal's structure and ground state.", "Without a U, r²SCAN can turn an insulating oxide or halide with moments into a metal.", "r²SCAN can give a metal moments that are too large, or that the real one lacks, and can choose the wrong order."], "values": {"mean_charges_e": {"Ca": 1.62, "Ir": 1.72, "O": -1.05}, "charges_of_unlike_sites_e": {"O1": -0.92, "O2": -1.09}, "mean_basin_volumes_Å3": {"Ca": 12.5, "Ir": 13.6, "O": 13.0}}, "structure": {"cell": {"a": 6.268, "c": 14.942}, "sites": [["Ca", "6c", 0, 0, 0.354], ["Ir", "9d", 0.5, 0, 0.5], ["O", "6c", 0, 0, 0.1054], ["O", "18h", 0.1488, 0.8512, 0.235]], "relaxed_in": "r²SCAN", "starting_structure": "a calculated one, made by putting other elements into a structure from the Materials Project or the Crystallography Open Database and relaxing it with the learned potential PET-OMat"}, "ground_state": {"method": "r²SCAN", "program": "our DFT code", "energy_above_hull_meV_per_atom": 56, "magnetic_order": "ferromagnetic"}, "notes_on_the_results": {"notes": ["The remaining notes are on the crystal's structure and ground state.", "Spin–orbit coupling takes the ground state's density of states at the Fermi level from 0.23 to 0.43 per eV per atom."]}, "run_times": {"this_property": ["Our DFT code, r²SCAN single point with Bader charges (13 atoms, 8×8×8 k-mesh, spin-polarised): 22 s on 16 vCPUs (AMD EPYC)."]}}